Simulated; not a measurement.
{"formula": "Mn2Fe3Cr(PO4)6", "space_group": "P1", "property": "band gap", "method": {"name": "HSE06, without phonons or spin–orbit coupling", "program": "dft", "known_error": "In our tests on 44 magnetic insulators of 3d metals, HSE06 missed the measured gap, mostly an edge of absorption, by 0.7 eV on average, and was usually too wide."}, "notes": ["HSE06 can hold up moments and open a false gap in a compound that is really a metal, as many with one d electron or a mixed valence are.", "The remaining notes are on the crystal's structure and ground state.", "r²SCAN+U can choose the wrong magnetic order, or give one to a crystal that really has none.", "With a U, an order of the d orbitals can distort a crystal far more than it really does."], "caution": "The crystal's structure or ground state is in some doubt; see the notes after the results.", "values": {"band_gap_eV": 1.17, "gap_type": "direct", "valence_top_at": "Γ", "conduction_bottom_at": "Γ", "least_direct_gap_eV": 1.17, "sizes_of_the_largest_moments_within_atomic_spheres_μB": {"Mn": 4.28, "Fe": 4.02, "Cr": 1.73, "O": 0.1}}, "structure": {"cell": {"a": 8.367, "b": 8.392, "c": 8.523, "alpha": 118.92, "beta": 91.07, "gamma": 118.9}, "sites": [["Mn", "1a", 0, 0, 0], ["Mn", "1a", 0.4975, 0.0009, 0.5029], ["Fe", "1a", 0.1425, 0.6996, 0.8456], ["Fe", "1a", 0.3588, 0.2891, 0.6463], ["Fe", "1a", 0.8568, 0.2949, 0.1476], ["Cr", "1a", 0.6413, 0.7126, 0.3562], ["P", "1a", 0.0378, 0.793, 0.2462], ["P", "1a", 0.2526, 0.5029, 0.4549], ["P", "1a", 0.451, 0.2103, 0.9645], ["P", "1a", 0.5518, 0.7856, 0.0385], ["P", "1a", 0.7506, 0.4963, 0.5399], ["P", "1a", 0.9568, 0.1944, 0.7451], ["O", "1a", 0.0407, 0.8309, 0.0831], ["O", "1a", 0.0907, 0.3219, 0.2617], ["O", "1a", 0.1127, 0.1681, 0.6789], ["O", "1a", 0.1947, 0.6306, 0.612], ["O", "1a", 0.2359, 0.9652, 0.4023], ["O", "1a", 0.2467, 0.0353, 0.9499], ["O", "1a", 0.3239, 0.3928, 0.5028], ["O", "1a", 0.3901, 0.8101, 0.9998], ["O", "1a", 0.4144, 0.6793, 0.4308], ["O", "1a", 0.4382, 0.1702, 0.7672], ["O", "1a", 0.4944, 0.4325, 0.1214], ["O", "1a", 0.5157, 0.5683, 0.8877], ["O", "1a", 0.5733, 0.8282, 0.24], ["O", "1a", 0.5899, 0.3153, 0.5554], ["O", "1a", 0.6018, 0.1742, 0.0089], ["O", "1a", 0.6816, 0.6149, 0.4954], ["O", "1a", 0.7534, 0.9655, 0.0558], ["O", "1a", 0.7553, 0.0157, 0.5886], ["O", "1a", 0.8215, 0.3866, 0.3881], ["O", "1a", 0.8788, 0.8141, 0.3185], ["O", "1a", 0.9104, 0.6808, 0.7344], ["O", "1a", 0.9482, 0.1622, 0.9124], ["O", "1a", 0.9923, 0.415, 0.8073], ["O", "1a", 0.9969, 0.5676, 0.1686]], "relaxed_in": "r²SCAN+U (U = 1.7 eV on Mn, 2.5 eV on Fe and 1 eV on Cr)", "starting_structure": "a calculated one from the Materials Project"}, "ground_state": {"method": "r²SCAN+U", "program": "dft", "energy_above_hull_meV_per_atom": 49, "band_gap_eV": 0.17, "magnetic_order": "ferrimagnetic", "kind_of_order_is_decided_in_this_method": false}, "notes_on_the_results": {"notes": ["Both edges belong to the majority spin.", "The remaining notes are on the crystal's structure and ground state.", "The crystal's relaxation began in space group R3 with 36 atoms in the primitive cell, and didn't keep that symmetry.", "The magnetic order is undecided, since the lowest states are too close to rank with confidence."]}, "run_times": {"this_property": ["HSE06 single point with band energies, 2 runs (36 atoms, 3×3×3 k-mesh, spin-polarised): 2.3 min (bands at 7 k-points) and 2.7 min (bands at 8 k-points) on 32 vCPUs (AMD EPYC)."]}}